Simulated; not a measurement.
{"formula": "BaSiF6", "space_group": "R-3m", "property": "Bader charges", "method": {"name": "r²SCAN, with Bader's analysis of the density", "program": "our DFT code", "known_error": "In our tests on over 100 crystals, our DFT code's and VASP's mean charges of an element differed by 0.01 e in the median, and by about 0.3 e at most, in perchlorates, where our DFT code's match a calculation with all the electrons."}, "notes": ["A Bader charge is not an oxidation state: in a salt it's usually smaller, and in an alloy it also counts how the atoms share the space.", "Our own script averages the atoms' charges, and gives any maximum of the density on a bond between two like atoms of a non-metal or metalloid to those atoms.", "The remaining notes are on the crystal's structure and ground state.", "A crystal with this formula and space group has been made, but this one began from another, predicted structure, and needn't have the same arrangement of atoms.", "The gap of a halide in r²SCAN is typically 25 to 35% too narrow, by our tests."], "values": {"mean_charges_e": {"Ba": 1.81, "Si": 3.41, "F": -0.87}, "mean_basin_volumes_Å3": {"Ba": 24.7, "Si": 2.3, "F": 13.3}}, "structure": {"cell": {"a": 5.127, "c": 14.039}, "sites": [["Ba", "3a", 0, 0, 0], ["Si", "3b", 0, 0, 0.5], ["F", "18h", 0.1548, 0.8452, 0.4301]], "relaxed_in": "r²SCAN", "starting_structure": "a calculated one from the Alexandria database"}, "ground_state": {"method": "r²SCAN", "program": "our DFT code", "energy_above_hull_meV_per_atom": 40, "magnetic_order": "none"}, "notes_on_the_results": {"notes": ["The remaining notes are on the crystal's structure and ground state.", "The crystal lies 40 meV per atom above another structure of this formula, a measured one (COD 1530106) in space group R-3m too but with its atoms arranged differently."]}, "run_times": {"this_property": ["Our DFT code, r²SCAN single point with Bader charges (8 atoms, 432 k-points): 9 s on 4 vCPUs (AMD EPYC)."]}}